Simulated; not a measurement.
{"formula": "Rb2Np3IrO12", "space_group": "R-3m", "property": "magnetic ground state among collinear orders", "method": {"name": "r²SCAN", "program": "dft", "known_error": "On compounds of Ce, Yb and the actinides in our tests, it told rightly whether a magnet has a net moment or is an antiferromagnet in 29 of 41, and gave moments to 30 of 43 that have no magnetic order."}, "notes": ["The moments are spins alone, and a site's is that within a sphere whose radius is about 0.4 of its atom's shortest bond. That holds only a third to three quarters of a 4d or 5d ion's spin.", "A label such as O1 counts that element's sites, in the structure's order.", "The values with spin–orbit coupling rest on a further run, with no atom moved and the spins started along c. All the others leave it out. A small change in an actinide's spin doesn't show that the coupling matters little.", "The polarisation is averaged over about 0.1 eV.", "A partly filled 5f shell has several states in r²SCAN, and a calculation can end in one that is up to 0.1 eV per atom above the lowest, with another gap and another ranking of the magnetic orders.", "The moments on neptunium are the spins alone, without the orbital moment, which opposes the spin and is usually as large or larger. The real moments on neptunium, and their order, may be quite different, or they may vanish.", "Without a U, r²SCAN can turn an insulating oxide or halide with moments into a metal.", "The magnetic orders were compared without spin–orbit coupling, which is strong on Ir, and can change which is lowest.", "r²SCAN can give a metal moments that are too large, or that the real one lacks, and can choose the wrong order."], "caution": "Some of these results are doubtful; see the notes after them.", "values": {"magnetic_order": "ferrimagnetic", "kind_of_order_is_decided_in_this_method": false, "net_moment_μB_per_formula_unit": 0.0, "site_moments_μB": {"Np": [1.0, -1.03], "Ir": -0.46, "O1": [-0.04, -0.07], "O2": [-0.01, -0.07]}, "spin_polarisation_at_fermi_level_percent": 100, "whole_band_gap_of_the_insulating_spin_eV": 1.12, "with_spin_orbit": {"sizes_of_spin_moments_μB": {"Np": 0.93, "Ir": 0.36}, "net_spin_moment_μB_per_formula_unit": 0.16}, "without_it_on_the_same_k_points": {"sizes_of_spin_moments_μB": {"Np": 1.01, "Ir": 0.46}, "net_spin_moment_μB_per_formula_unit": 0.0}, "list_of_orders": [{"order": "the ground state's order (spins opposed in 2/3 of the Ir–Np pairs at 3.73 Å, 2/3 of the Np–Np pairs at 3.89 Å and 2/3 at 6.38 Å)", "energy_meV_per_magnetic_atom": -5.8}, {"order": "spins opposed in half of the Ir–Np pairs at 3.73 Å, 2/3 of the Np–Np pairs at 3.89 Å and 1/3 at 6.38 Å", "energy_meV_per_magnetic_atom": -5.3}, {"order": "spins opposed in 1/3 of the Ir–Np pairs at 3.73 Å, 2/3 of the Np–Np pairs at 3.89 Å and 2/3 at 6.38 Å", "energy_meV_per_magnetic_atom": -4.2}, {"order": "Ir opposed to Np (spins opposed in all of the Ir–Np pairs at 3.73 Å, none of the Np–Np pairs at 3.89 Å and none at 6.38 Å)", "energy_meV_per_magnetic_atom": -0.8}, {"order": "parallel spins", "energy_meV_per_magnetic_atom": 0}]}, "structure": {"cell": {"a": 7.79, "c": 17.864}, "sites": [["Rb", "6c", 0, 0, 0.3688], ["Np", "9d", 0.5, 0, 0.5], ["Ir", "3a", 0, 0, 0], ["O", "18h", 0.1213, 0.8787, 0.9398], ["O", "18h", 0.1277, 0.8723, 0.1944]], "relaxed_in": "r²SCAN", "starting_structure": "a calculated one from the Alexandria database"}, "ground_state": {"method": "r²SCAN", "program": "dft", "energy_above_hull_meV_per_atom": 63}, "notes_on_the_results": {"notes": ["By their coarse meshes of k-points, the list's energies can be several meV off.", "The magnetic order is undecided, since the lowest states are too close to rank with confidence. One of them has a net moment of 1.0 μB per formula unit, and the values are for another. Spins are opposed in 2/3 of the Ir–Np pairs at 3.73 Å and in 2/3 of the Np–Np pairs at 3.90 Å. The pairs that O bridges at over 140° are Ir–O–Np at 3.73 Å (141°), 2/3 opposed.", "This is the lowest state found from nine collinear starts. The list's distances and energies, per Np or Ir atom, are from rougher runs with fewer k-points, on the structure relaxed from parallel spins. With the two compared states relaxed and with the full k-points, this state lies 9.1 meV per Np or Ir atom below parallel spins. The list leaves out further states, from −0.3 up.", "In its magnetic order, a distortion shifts atoms by up to 0.03 Å, which is averaged out in the structure that is given. Before that averaging, 2/3 of Np has 6 O (2 at 1.98, 2 at 2.10 and 2 at 2.11 Å) and 1/3 has 6 O (2 at 2.02 and 4 at 2.08 Å); Ir has 6 O (2 at 1.94 and 4 at 1.97 Å).", "The ground state's Fermi level lies about 0.4 eV below a gap of about 0.5 eV, with 1 hole between them for every 18 atoms. It is a half-metal, with its gap in the spin of the negative moments. r²SCAN puts the filled 5f levels of neptunium too high and the empty ones too low, which can close a gap, and then makes its magnetic order and spin polarisation unreliable."]}}